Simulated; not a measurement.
{"pair": "Nb–La", "atomic_numbers": [41, 57], "series": ["Short-range repulsion between Nb and another atom", "Short-range repulsion between La and another atom"], "about": "The energy of two neutral atoms as they're pushed together, over that of the separate atoms in the same method. It sets how an ion scatters and slows in plasma etching, sputtering and implantation. Each value is that of the lowest electronic state found with the nuclei at rest. A real collision can be too fast to stay in that state, and can eject electrons, and in a solid the neighbours change the last few eV.", "method": "All-electron calculations in PySCF, spin-unrestricted, with scalar relativity (spin-free X2C), Gaussian nuclei, density fitting and no spin–orbit coupling. The basis is Dyall's uncontracted all-electron triple-zeta one, to which we added even-tempered diffuse functions, and d and f functions in its gaps. It has no counterpoise correction. Of the functionals, r²SCAN is the main one, and only ωB97M-V has a term for dispersion.", "search": "At each distance r²SCAN searched the spins and the numbers of filled σ, π, δ and φ orbitals, in the like double-zeta basis, with real orbitals and the symmetry C2v. It moved one electron at a time, tried the neighbouring distances' configurations and orbitals, and tried opposite spins on the two atoms. The other methods ranked up to twelve of its configurations within 2 eV of its lowest, in that basis. Its own lowest few and each of theirs were then run in the triple-zeta basis, where each method gives its lowest. They all start from r²SCAN's orbitals, so they can miss a state that it puts higher or lacks, as where Hartree–Fock would part the two spins further, or slide into another of the same symmetry. No solution's stability was tested, so one may be a saddle point, and too high. For each free atom, up to eight within 2 eV were run in every method. A d-block atom was also run from every high-spin filling of its s and d orbitals, and of their hybrids. Under about 100 eV, Hartree–Fock then made a like search of its own for the pair, and gives the lower of its two results. MP2 and CCSD(T) weren't run on that search's states.", "correlated_methods": "CCSD(T) is unrestricted MP2 in the triple-zeta basis, plus the difference between CCSD(T) and MP2 in the double-zeta one, without its highest empty orbitals. For the pair it's the lowest over the configurations that are lowest in r²SCAN, ωB97M-V or MP2. A run with an amplitude over 0.6 has broken down, and isn't counted, for the pair or for an atom. CCSD(T) also needs the same Hartree–Fock determinant in both bases. So under 100 eV it isn't given where a jump in the difference between their MP2 correlation energies suggests otherwise, as at about 0.2% of points. MP2 and CCSD(T) correlate the outer 34 of the 98 electrons, and are given only at distances where a gap still lies between those and the rest. In MP2 tests of four heavy pairs that freeze shallow shells, that raised the repulsion by up to 4% at 20 to 110 eV, and by up to 16% at a few eV.", "formulas": "ZBL, Kr–C and Molière aren't calculations of this pair. They're the general screened Coulomb formulas that simulators of sputtering and implantation use, with the last two on Firsov's screening length, as in SDTrimSP's manual (Mutzke et al., report IPP 2019-02).", "numerical_checks": "A sample of 89 pairs was searched again, about twice as widely. Atoms with open d shells are the hardest to search, and there is one such atom in 39 of those pairs, and two in 14. Of the sample's 1845 distances, the second search was over 0.05 eV lower at 5 (at worst by 0.08 eV, for Mg–La at 2.2 Å, or 4% of its energy of 2.11 eV), and the first at 4 (at worst by 0.12 eV, for Br–Zr at 2 Å, or 7.1% of its energy of -1.67 eV). At 24 test geometries of 12 pairs, a much finer grid, exact integrals on the same density, and dropping fewer nearly dependent functions each moved r²SCAN's repulsion by at most 0.004 eV, and at most 0.7%.", "lab_check": "This sort of pair hasn't been checked against measurements, which we have only for pairs of noble gases. Pairs of noble gases missed our check against 26 curves of 14 pairs, which were fitted to the scattering of fast beams between 1954 and 1974, and mostly come from one review (Leonas, Sov. Phys. Usp. 15, 266 (1973)). At the middles of those curves, from 0.4 to 78 eV, r²SCAN's closest approach is off by a mean 5.4% (the mark was 5%, the signed mean is +3.7% and the worst 13%), CCSD(T)'s by 5.4% and the ZBL formula's by 9.7%. In its changes between pairs, of a mean 0.61 Å, r²SCAN is off by 21% (the mark was a third), with the right sign in 219 of the 222 over 0.1 Å.", "doubts": ["CCSD(T) puts the free La atom's configuration that is lowest in r²SCAN 0.5 eV over another. So the two methods' curves end in unlike atoms, and r²SCAN's last few eV are less sure, as are the formulas' errors against them.", "Some of these results are doubtful; see the notes after them."], "free_atoms_in_r²SCAN": {"Nb": {"spin": 5, "highest_filled_level_eV": -3.62}, "La": {"spin": 3, "highest_filled_level_eV": -2.94, "spin_in_other_methods": {"LDA": 1, "PBE0": 1, "ωB97M-V": 1, "MP2": 1, "CCSD(T)": 1}}}, "energies_eV": [{"distance_Å": 0.35, "r²SCAN": 8704.7, "LDA": 8680.1, "PBE0": 8700.1, "ωB97M-V": 8705.0, "Hartree–Fock": 8724.3, "MP2": 8716.6, "CCSD(T)": 8718.3, "ZBL": 9068.9, "Kr–C": 8408.9, "Molière": 9473.9}, {"distance_Å": 0.4, "r²SCAN": 5984.9, "LDA": 5964.9, "PBE0": 5982.2, "ωB97M-V": 5986.0, "Hartree–Fock": 6005.1, "MP2": 5996.4, "CCSD(T)": 5998.6, "ZBL": 6260.2, "Kr–C": 5767.6, "Molière": 6794.8}, {"distance_Å": 0.45, "r²SCAN": 4302.7, "LDA": 4285.5, "PBE0": 4301.1, "ωB97M-V": 4304.1, "Hartree–Fock": 4322.9, "MP2": 4314.1, "CCSD(T)": 4316.6, "ZBL": 4443.2, "Kr–C": 4061.7, "Molière": 4978.5}, {"distance_Å": 0.5, "r²SCAN": 3185.1, "LDA": 3169.8, "PBE0": 3183.9, "ωB97M-V": 3186.4, "Hartree–Fock": 3205.5, "MP2": 3195.4, "CCSD(T)": 3198.2, "ZBL": 3225.4, "Kr–C": 2923.5, "Molière": 3705.3}, {"distance_Å": 0.6, "r²SCAN": 1812.1, "LDA": 1799.3, "PBE0": 1811.4, "ωB97M-V": 1813.3, "Hartree–Fock": 1832.1, "MP2": 1820.2, "CCSD(T)": 1822.9, "ZBL": 1791.3, "Kr–C": 1595.8, "Molière": 2121.9}, {"distance_Å": 0.7, "r²SCAN": 1045.4, "LDA": 1035.3, "PBE0": 1045.1, "ωB97M-V": 1046.9, "Hartree–Fock": 1062.5, "MP2": 1050.5, "CCSD(T)": 1053.1, "ZBL": 1048.6, "Kr–C": 918.5, "Molière": 1253.2}, {"distance_Å": 0.8, "r²SCAN": 632.0, "LDA": 623.4, "PBE0": 632.3, "ωB97M-V": 633.2, "Hartree–Fock": 649.3, "MP2": 635.2, "CCSD(T)": 638.7, "ZBL": 638.4, "Kr–C": 549.4, "Molière": 756.2}, {"distance_Å": 0.9, "r²SCAN": 400.1, "LDA": 393.2, "PBE0": 400.6, "ωB97M-V": 401.1, "Hartree–Fock": 415.7, "MP2": 402.4, "CCSD(T)": 406.1, "ZBL": 400.8, "Kr–C": 338.0, "Molière": 463.7}, {"distance_Å": 1.0, "r²SCAN": 259.6, "LDA": 253.5, "PBE0": 260.2, "ωB97M-V": 260.5, "Hartree–Fock": 274.0, "MP2": 261.6, "CCSD(T)": 264.8, "ZBL": 258.3, "Kr–C": 212.3, "Molière": 287.9}, {"distance_Å": 1.1, "r²SCAN": 167.7, "LDA": 162.4, "PBE0": 168.2, "ωB97M-V": 168.5, "Hartree–Fock": 181.1, "MP2": 168.7, "CCSD(T)": 171.9, "ZBL": 170.2, "Kr–C": 135.5, "Molière": 180.6}, {"distance_Å": 1.2, "r²SCAN": 109.3, "LDA": 104.8, "PBE0": 109.7, "ωB97M-V": 109.9, "Hartree–Fock": 120.8, "MP2": 110.2, "CCSD(T)": 112.7, "ZBL": 114.4, "Kr–C": 87.45, "Molière": 114.2}, {"distance_Å": 1.3, "r²SCAN": 70.38, "LDA": 66.52, "PBE0": 70.7, "ωB97M-V": 71.03, "Hartree–Fock": 80.32, "MP2": 70.97, "CCSD(T)": 73.21, "ZBL": 78.36, "Kr–C": 56.99, "Molière": 72.75}, {"distance_Å": 1.4, "r²SCAN": 44.11, "LDA": 40.65, "PBE0": 44.23, "ωB97M-V": 44.3, "Hartree–Fock": 52.71, "MP2": 44.37, "CCSD(T)": 46.27, "ZBL": 54.56, "Kr–C": 37.42, "Molière": 46.61}, {"distance_Å": 1.5, "r²SCAN": 26.63, "LDA": 23.52, "PBE0": 26.69, "ωB97M-V": 26.74, "Hartree–Fock": 34.39, "MP2": 26.49, "CCSD(T)": 28.33, "ZBL": 38.57, "Kr–C": 24.72, "Molière": 30.01}, {"distance_Å": 1.6, "r²SCAN": 15.2, "LDA": 12.34, "PBE0": 15.22, "ωB97M-V": 15.26, "Hartree–Fock": 22.3, "MP2": 14.69, "CCSD(T)": 16.48, "ZBL": 27.64, "Kr–C": 16.41, "Molière": 19.41}, {"distance_Å": 1.8, "r²SCAN": 3.009, "LDA": 0.52, "PBE0": 3.008, "ωB97M-V": 3.033, "Hartree–Fock": 9.185, "MP2": 1.999, "CCSD(T)": 3.666, "ZBL": 14.71, "Kr–C": 7.323, "Molière": 8.215}, {"distance_Å": 2.0, "r²SCAN": -1.513, "LDA": -3.764, "PBE0": -1.493, "ωB97M-V": -1.48, "Hartree–Fock": 3.744, "MP2": -2.644, "CCSD(T)": -1.162, "ZBL": 8.145, "Kr–C": 3.311, "Molière": 3.52}, {"distance_Å": 2.2, "r²SCAN": -2.732, "LDA": -4.734, "PBE0": -2.727, "ωB97M-V": -2.622, "Hartree–Fock": 1.581, "MP2": -3.292, "CCSD(T)": -2.679, "ZBL": 4.647, "Kr–C": 1.513, "Molière": 1.523}], "closest_approach": {"about": "The turning point of a head-on collision with that energy in the centre-of-mass frame, by interpolating each method's energies.", "values": [{"energy_eV": 1, "distance_Å": {"r²SCAN": 1.864, "LDA": 1.786, "PBE0": 1.864, "ωB97M-V": 1.864, "MP2": 1.828, "CCSD(T)": 1.884, "ZBL": 2.787, "Kr–C": 2.307, "Molière": 2.301}, "formulas'_errors_in_%_of_r²SCAN's_distance": {"ZBL": 49.6, "Kr–C": 23.8, "Molière": 23.5}, "of_the_methods_but_Hartree–Fock": {"spread_in_%_of_r²SCAN's_distance": 5.3, "against_ZBL": "all stop the atoms closer together"}}, {"energy_eV": 3, "distance_Å": {"r²SCAN": 1.8, "LDA": 1.738, "PBE0": 1.8, "ωB97M-V": 1.801, "Hartree–Fock": 2.051, "MP2": 1.774, "CCSD(T)": 1.818, "ZBL": 2.362, "Kr–C": 2.025, "Molière": 2.038}, "formulas'_errors_in_%_of_r²SCAN's_distance": {"ZBL": 31.2, "Kr–C": 12.5, "Molière": 13.2}, "of_the_methods_but_Hartree–Fock": {"spread_in_%_of_r²SCAN's_distance": 4.5, "against_ZBL": "all stop the atoms closer together"}}, {"energy_eV": 10, "distance_Å": {"r²SCAN": 1.664, "LDA": 1.628, "PBE0": 1.664, "ωB97M-V": 1.664, "Hartree–Fock": 1.781, "MP2": 1.654, "CCSD(T)": 1.678, "ZBL": 1.929, "Kr–C": 1.722, "Molière": 1.754}, "formulas'_errors_in_%_of_r²SCAN's_distance": {"ZBL": 16.0, "Kr–C": 3.5, "Molière": 5.4}, "of_the_methods_but_Hartree–Fock": {"spread_in_%_of_r²SCAN's_distance": 3.0, "against_ZBL": "all stop the atoms closer together"}}, {"energy_eV": 30, "distance_Å": {"r²SCAN": 1.477, "LDA": 1.457, "PBE0": 1.478, "ωB97M-V": 1.478, "Hartree–Fock": 1.532, "MP2": 1.477, "CCSD(T)": 1.489, "ZBL": 1.575, "Kr–C": 1.453, "Molière": 1.5}, "formulas'_errors_in_%_of_r²SCAN's_distance": {"ZBL": 6.6, "Kr–C": -1.6, "Molière": 1.6}, "of_the_methods_but_Hartree–Fock": {"spread_in_%_of_r²SCAN's_distance": 2.1, "against_ZBL": "all stop the atoms closer together"}}, {"energy_eV": 100, "distance_Å": {"r²SCAN": 1.22, "LDA": 1.211, "PBE0": 1.221, "ωB97M-V": 1.222, "Hartree–Fock": 1.247, "MP2": 1.222, "CCSD(T)": 1.228, "ZBL": 1.235, "Kr–C": 1.169, "Molière": 1.229}, "formulas'_errors_in_%_of_r²SCAN's_distance": {"ZBL": 1.2, "Kr–C": -4.2, "Molière": 0.7}, "of_the_methods_but_Hartree–Fock": {"spread_in_%_of_r²SCAN's_distance": 1.4, "against_ZBL": "all stop the atoms closer together"}}, {"energy_eV": 300, "distance_Å": {"r²SCAN": 0.966, "LDA": 0.962, "PBE0": 0.967, "ωB97M-V": 0.967, "Hartree–Fock": 0.978, "MP2": 0.968, "CCSD(T)": 0.971, "ZBL": 0.965, "Kr–C": 0.925, "Molière": 0.991}, "formulas'_errors_in_%_of_r²SCAN's_distance": {"ZBL": -0.1, "Kr–C": -4.3, "Molière": 2.6}, "of_the_methods_but_Hartree–Fock": {"spread_in_%_of_r²SCAN's_distance": 1.0, "against_ZBL": "they disagree on the sign"}}, {"energy_eV": 1000, "distance_Å": {"r²SCAN": 0.708, "LDA": 0.707, "PBE0": 0.708, "ωB97M-V": 0.709, "Hartree–Fock": 0.712, "MP2": 0.709, "CCSD(T)": 0.71, "ZBL": 0.709, "Kr–C": 0.684, "Molière": 0.744}, "formulas'_errors_in_%_of_r²SCAN's_distance": {"ZBL": 0.1, "Kr–C": -3.4, "Molière": 5.0}, "of_the_methods_but_Hartree–Fock": {"spread_in_%_of_r²SCAN's_distance": 0.5, "against_ZBL": "they disagree on the sign"}}, {"energy_eV": 3000, "distance_Å": {"r²SCAN": 0.51, "LDA": 0.509, "PBE0": 0.51, "ωB97M-V": 0.51, "Hartree–Fock": 0.511, "MP2": 0.511, "CCSD(T)": 0.511, "ZBL": 0.512, "Kr–C": 0.496, "Molière": 0.537}, "formulas'_errors_in_%_of_r²SCAN's_distance": {"ZBL": 0.3, "Kr–C": -2.8, "Molière": 5.3}, "of_the_methods_but_Hartree–Fock": {"spread_in_%_of_r²SCAN's_distance": 0.3, "against_ZBL": "all stop the atoms closer together"}}]}, "momentum_transfer_cross_section": {"about": "The classical scattering integral of 1 − cos θ over the impact area, at that energy in the centre-of-mass frame, by our own quadrature. A calculated curve counts only where it's positive, so the pair's attraction is left out. The nuclear stopping is the energy that the moving atom loses to one at rest, integrated over the impact area, and so is that area times half its loss in a head-on collision. It's for the elements' mean masses, and leaves out electronic stopping.", "values": [{"energy_eV": 100, "area_Å²": {"r²SCAN": 5.35, "LDA": 5.26, "PBE0": 5.36, "ωB97M-V": 5.36, "MP2": 5.37, "CCSD(T)": 5.42, "ZBL": 5.54, "Kr–C": 4.9, "Molière": 5.34}, "formulas'_errors_in_%_of_r²SCAN's_area": {"ZBL": 3.5, "Kr–C": -8.4, "Molière": -0.1}, "nuclear_stopping": {"Nb on La": {"energy_in_the_laboratory_eV": 167, "eV_Å²": {"r²SCAN": 429.0, "ZBL": 444.0}}, "La on Nb": {"energy_in_the_laboratory_eV": 250, "eV_Å²": {"r²SCAN": 641.0, "ZBL": 663.0}}}}, {"energy_eV": 300, "area_Å²": {"r²SCAN": 3.48, "LDA": 3.45, "PBE0": 3.49, "ωB97M-V": 3.49, "MP2": 3.5, "CCSD(T)": 3.52, "ZBL": 3.45, "Kr–C": 3.15, "Molière": 3.57}, "formulas'_errors_in_%_of_r²SCAN's_area": {"ZBL": -0.9, "Kr–C": -9.4, "Molière": 2.5}, "nuclear_stopping": {"Nb on La": {"energy_in_the_laboratory_eV": 501, "eV_Å²": {"r²SCAN": 838.0, "ZBL": 830.0}}, "La on Nb": {"energy_in_the_laboratory_eV": 749, "eV_Å²": {"r²SCAN": 1250.0, "ZBL": 1240.0}}}}, {"energy_eV": 1000, "area_Å²": {"r²SCAN": 1.93, "LDA": 1.92, "PBE0": 1.93, "ωB97M-V": 1.93, "MP2": 1.94, "CCSD(T)": 1.94, "ZBL": 1.92, "Kr–C": 1.79, "Molière": 2.1}, "formulas'_errors_in_%_of_r²SCAN's_area": {"ZBL": -0.4, "Kr–C": -7.5, "Molière": 8.6}, "nuclear_stopping": {"Nb on La": {"energy_in_the_laboratory_eV": 1669, "eV_Å²": {"r²SCAN": 1550.0, "ZBL": 1540.0}}, "La on Nb": {"energy_in_the_laboratory_eV": 2495, "eV_Å²": {"r²SCAN": 2320.0, "ZBL": 2310.0}}}}, {"energy_eV": 3000, "area_Å²": {"r²SCAN": 1.05, "LDA": 1.04, "PBE0": 1.05, "ωB97M-V": 1.05, "MP2": 1.05, "CCSD(T)": 1.05, "ZBL": 1.04, "Kr–C": 0.976, "Molière": 1.16}, "formulas'_errors_in_%_of_r²SCAN's_area": {"ZBL": -0.5, "Kr–C": -6.8, "Molière": 10.5}, "nuclear_stopping": {"Nb on La": {"energy_in_the_laboratory_eV": 5007, "eV_Å²": {"r²SCAN": 2520.0, "ZBL": 2510.0}}, "La on Nb": {"energy_in_the_laboratory_eV": 7485, "eV_Å²": {"r²SCAN": 3760.0, "ZBL": 3750.0}}}}]}, "electronic_states": {"about": "In r²SCAN. The screening is the energy as a share of the bare nuclei's repulsion. The spin is the excess of electrons with one spin over those with the other, or 2S. Where S² is well over S(S + 1), the determinant mixes several spin states, and its spin needn't be the true ground state's. Other methods' spins are given where their lowest configuration's differs. A dipole is positive if the second atom's end is. The next configuration's energy is over the lowest's, and is given only where one that was run lies within 1 eV. It has to differ in its numbers of σ, π, δ or φ electrons, or of doubly filled orbitals.", "values": [{"distance_Å": 0.35, "screening": 0.0905, "electrons": "37 σ, 40 π, 17 δ, 4 φ", "spin": 2, "S²": 2.0, "highest_filled_level_eV": -3.65, "dipole_D": -0.27, "next_configuration_eV": 0.27, "starts_tried": 18}, {"distance_Å": 0.4, "screening": 0.0711, "electrons": "36 σ, 40 π, 18 δ, 4 φ", "spin": 2, "S²": 2.0, "highest_filled_level_eV": -4.35, "dipole_D": -4.2, "starts_tried": 23}, {"distance_Å": 0.45, "screening": 0.0575, "electrons": "36 σ, 39 π, 19 δ, 4 φ", "spin": 2, "S²": 2.0, "highest_filled_level_eV": -3.75, "dipole_D": -3.3, "next_configuration_eV": 0.36, "starts_tried": 27}, {"distance_Å": 0.5, "screening": 0.0473, "electrons": "36 σ, 39 π, 20 δ, 3 φ", "spin": 2, "S²": 2.01, "highest_filled_level_eV": -4.54, "dipole_D": -2.1, "next_configuration_eV": 0.03, "starts_tried": 24}, {"distance_Å": 0.6, "screening": 0.0323, "electrons": "36 σ, 41 π, 20 δ, 1 φ", "spin": 2, "S²": 2.19, "highest_filled_level_eV": -3.09, "dipole_D": -1.88, "next_configuration_eV": 0.21, "starts_tried": 34}, {"distance_Å": 0.7, "screening": 0.0217, "electrons": "38 σ, 42 π, 18 δ", "spin": 4, "S²": 6.06, "highest_filled_level_eV": -3.77, "dipole_D": -1.32, "next_configuration_eV": 0.83, "starts_tried": 26}, {"distance_Å": 0.8, "screening": 0.015, "electrons": "38 σ, 44 π, 16 δ", "spin": 0, "S²": 0.0, "highest_filled_level_eV": -4.17, "dipole_D": 2.54, "starts_tried": 18}, {"distance_Å": 0.9, "screening": 0.0107, "electrons": "38 σ, 44 π, 16 δ", "spin": 0, "S²": 0.0, "highest_filled_level_eV": -3.81, "dipole_D": 3.98, "starts_tried": 10}, {"distance_Å": 1.0, "screening": 0.00771, "electrons": "38 σ, 44 π, 16 δ", "spin": 0, "S²": 0.0, "highest_filled_level_eV": -3.9, "dipole_D": 4.31, "starts_tried": 8}, {"distance_Å": 1.1, "screening": 0.00548, "electrons": "38 σ, 44 π, 16 δ", "spin": 0, "S²": 0.0, "highest_filled_level_eV": -4.65, "dipole_D": 3.13, "starts_tried": 14}, {"distance_Å": 1.2, "screening": 0.0039, "electrons": "39 σ, 43 π, 16 δ", "spin": 2, "S²": 2.01, "highest_filled_level_eV": -4.28, "dipole_D": 1.32, "spin_in_other_methods": {"ωB97M-V": 0, "Hartree–Fock": 0, "MP2": 0, "CCSD(T)": 0}, "next_configuration_eV": 0.14, "starts_tried": 43}, {"distance_Å": 1.3, "screening": 0.00272, "electrons": "40 σ, 42 π, 16 δ", "spin": 2, "S²": 2.01, "highest_filled_level_eV": -3.85, "dipole_D": 0.89, "next_configuration_eV": 0.01, "starts_tried": 42}, {"distance_Å": 1.4, "screening": 0.00183, "electrons": "40 σ, 44 π, 14 δ", "spin": 0, "S²": 1.01, "highest_filled_level_eV": -4.08, "dipole_D": 1.13, "spin_in_other_methods": {"LDA": 2, "PBE0": 2, "ωB97M-V": 2, "Hartree–Fock": 2, "MP2": 2, "CCSD(T)": 2}, "next_configuration_eV": 0.08, "starts_tried": 44}, {"distance_Å": 1.5, "screening": 0.00119, "electrons": "40 σ, 44 π, 14 δ", "spin": 0, "S²": 1.01, "highest_filled_level_eV": -3.79, "dipole_D": 1.13, "spin_in_other_methods": {"LDA": 2, "PBE0": 2, "ωB97M-V": 2, "Hartree–Fock": 2, "MP2": 2, "CCSD(T)": 2}, "next_configuration_eV": 0.51, "starts_tried": 39}, {"distance_Å": 1.6, "screening": 0.000723, "electrons": "40 σ, 44 π, 14 δ", "spin": 0, "S²": 1.01, "highest_filled_level_eV": -3.58, "dipole_D": 1.12, "spin_in_other_methods": {"LDA": 2, "PBE0": 2, "ωB97M-V": 2, "Hartree–Fock": 2, "MP2": 2, "CCSD(T)": 2}, "next_configuration_eV": 0.57, "starts_tried": 44}, {"distance_Å": 1.8, "screening": 0.000161, "electrons": "40 σ, 44 π, 14 δ", "spin": 0, "S²": 1.01, "highest_filled_level_eV": -2.96, "dipole_D": 1.43, "spin_in_other_methods": {"LDA": 2, "PBE0": 2, "ωB97M-V": 2, "Hartree–Fock": 2, "MP2": 2, "CCSD(T)": 2}, "next_configuration_eV": 0.53, "starts_tried": 43}, {"distance_Å": 2.0, "screening": -8.99e-05, "electrons": "40 σ, 44 π, 14 δ", "spin": 0, "S²": 1.01, "highest_filled_level_eV": -2.7, "dipole_D": 2.11, "spin_in_other_methods": {"LDA": 2, "PBE0": 2, "ωB97M-V": 2, "Hartree–Fock": 2, "CCSD(T)": 2}, "next_configuration_eV": 0.44, "starts_tried": 44}, {"distance_Å": 2.2, "screening": -0.000179, "electrons": "41 σ, 44 π, 13 δ", "spin": 2, "S²": 2.41, "highest_filled_level_eV": -3.28, "dipole_D": 3.78, "spin_in_other_methods": {"Hartree–Fock": 4, "MP2": 0}, "next_configuration_eV": 0.12, "starts_tried": 50}]}, "convergence_with_the_basis": [{"distance_Å": 0.5, "r²SCAN_eV": {"double_zeta": 3224.5, "triple_zeta": 3185.1, "quadruple_zeta": 3165.9}, "triple_over_quadruple_in_%": 0.6}, {"distance_Å": 1.0, "r²SCAN_eV": {"double_zeta": 264.0, "triple_zeta": 259.6, "quadruple_zeta": 257.1}, "triple_over_quadruple_in_%": 1.0}, {"distance_Å": 1.5, "r²SCAN_eV": {"double_zeta": 27.09, "triple_zeta": 26.63, "quadruple_zeta": 26.28}, "triple_over_quadruple_in_%": 1.4}, {"distance_Å": 1.8, "r²SCAN_eV": {"double_zeta": 3.264, "triple_zeta": 3.009, "quadruple_zeta": 2.894}, "triple_over_quadruple_in_%": 4.0}], "against_VASP": {"about": "How close VASP's PAW files can come. These are other runs than those above: r²SCAN without spin and with Fermi smearing of 0.3 eV, for the pair and its atoms, so that both codes treat spin and occupations alike. The values are free energies. VASP had its PBE-made files, a cubic box of 11 Å and the stated cutoff. Its error is against PySCF with all electrons, and includes those of its frozen cores, its overlapping spheres, its cutoff and its box, and that of PySCF's basis. The box's reached 3.5% in tests with Cs, at 3 eV. VASP's error is given as a percentage only where the all-electron repulsion is over 3 eV. A null is a run that didn't converge or finish, as VASP's may not where its spheres overlap far.", "values": [{"distance_Å": 1.0, "all_electrons_eV": 257.8, "VASP_eV": {"Nb_pv and La_s at 400 eV": 284.0, "Nb_sv and La at 400 eV": 177.0, "Nb_sv_GW and La_GW at 900 eV": 261.6}, "error_in_%": {"Nb_pv and La_s at 400 eV": 10.1, "Nb_sv and La at 400 eV": -31.3, "Nb_sv_GW and La_GW at 900 eV": 1.5}}, {"distance_Å": 1.1, "all_electrons_eV": 166.0, "VASP_eV": {"Nb_pv and La_s at 400 eV": 205.9, "Nb_sv and La at 400 eV": 131.5, "Nb_sv_GW and La_GW at 900 eV": 173.0}, "error_in_%": {"Nb_pv and La_s at 400 eV": 24.1, "Nb_sv and La at 400 eV": -20.8, "Nb_sv_GW and La_GW at 900 eV": 4.2}}, {"distance_Å": 1.2, "all_electrons_eV": 107.2, "VASP_eV": {"Nb_pv and La_s at 400 eV": 146.1, "Nb_sv and La at 400 eV": 103.1, "Nb_sv_GW and La_GW at 900 eV": 112.6}, "error_in_%": {"Nb_pv and La_s at 400 eV": 36.2, "Nb_sv and La at 400 eV": -3.9, "Nb_sv_GW and La_GW at 900 eV": 5.0}}, {"distance_Å": 1.3, "all_electrons_eV": 68.3, "VASP_eV": {"Nb_pv and La_s at 400 eV": 101.0, "Nb_sv and La at 400 eV": 72.52, "Nb_sv_GW and La_GW at 900 eV": 71.4}, "error_in_%": {"Nb_pv and La_s at 400 eV": 47.9, "Nb_sv and La at 400 eV": 6.2, "Nb_sv_GW and La_GW at 900 eV": 4.5}}, {"distance_Å": 1.4, "all_electrons_eV": 42.12, "VASP_eV": {"Nb_pv and La_s at 400 eV": 67.68, "Nb_sv and La at 400 eV": 45.93, "Nb_sv_GW and La_GW at 900 eV": 43.56}, "error_in_%": {"Nb_pv and La_s at 400 eV": 60.7, "Nb_sv and La at 400 eV": 9.1, "Nb_sv_GW and La_GW at 900 eV": 3.4}}, {"distance_Å": 1.5, "all_electrons_eV": 24.87, "VASP_eV": {"Nb_pv and La_s at 400 eV": 43.51, "Nb_sv and La at 400 eV": 26.88, "Nb_sv_GW and La_GW at 900 eV": 25.36}, "error_in_%": {"Nb_pv and La_s at 400 eV": 75.0, "Nb_sv and La at 400 eV": 8.1, "Nb_sv_GW and La_GW at 900 eV": 2.0}}, {"distance_Å": 1.6, "all_electrons_eV": 13.5, "VASP_eV": {"Nb_pv and La_s at 400 eV": 26.28, "Nb_sv and La at 400 eV": 14.26, "Nb_sv_GW and La_GW at 900 eV": 13.55}, "error_in_%": {"Nb_pv and La_s at 400 eV": 94.7, "Nb_sv and La at 400 eV": 5.6, "Nb_sv_GW and La_GW at 900 eV": 0.4}}, {"distance_Å": 1.8, "all_electrons_eV": 1.277, "VASP_eV": {"Nb_pv and La_s at 400 eV": 5.998, "Nb_sv and La at 400 eV": 1.244, "Nb_sv_GW and La_GW at 900 eV": 1.142}}, {"distance_Å": 2.0, "all_electrons_eV": -3.397, "VASP_eV": {"Nb_pv and La_s at 400 eV": -2.099, "Nb_sv and La at 400 eV": -3.467, "Nb_sv_GW and La_GW at 900 eV": -3.476}}, {"distance_Å": 2.2, "all_electrons_eV": -4.662, "VASP_eV": {"Nb_pv and La_s at 400 eV": -4.284, "Nb_sv and La at 400 eV": -4.698, "Nb_sv_GW and La_GW at 900 eV": -4.699}}, {"distance_Å": 2.4, "all_electrons_eV": -4.626, "VASP_eV": {"Nb_pv and La_s at 400 eV": -4.473, "Nb_sv and La at 400 eV": -4.641, "Nb_sv_GW and La_GW at 900 eV": -4.643}}]}, "notes_on_the_results": {"doubts": ["At 2, 2.2 Å a coupled-cluster amplitude is over 0.25, so one determinant describes the pair poorly, and MP2 and CCSD(T) are less sure there.", "At 1.6, 1.8 Å MP2 is over 1.5 eV and over 10% from CCSD(T), so its second order isn't enough there."]}, "run_times": ["a free atom's levels in PySCF, in r²SCAN and then Hartree–Fock, to choose its frozen core, 2 runs (1 atoms): 13 to 38 s each on 16 vCPUs (AMD EPYC).", "all-electron runs of a free atom in PySCF: a search of its configurations in r²SCAN, and then LDA, PBE0, ωB97M-V, Hartree–Fock, MP2 and CCSD(T), 2 runs (1 atoms): 170 to 257 s each on 16 vCPUs (AMD EPYC).", "all-electron runs of the pair at each distance in PySCF: a search of its configurations in r²SCAN, and then LDA, PBE0, ωB97M-V, Hartree–Fock, MP2 and CCSD(T) (2 atoms): 20,980 s on 32 vCPUs (Intel Xeon).", "a search of the pair's configurations, in all-electron Hartree–Fock in PySCF (2 atoms): 6,466 s on 16 vCPUs (AMD EPYC).", "all-electron runs of a free atom in PySCF, from each high-spin filling of its s and d orbitals: r²SCAN, LDA, PBE0, ωB97M-V, Hartree–Fock, MP2 and CCSD(T), 2 runs (1 atoms): 182 to 652 s each on 16 vCPUs (AMD EPYC, Intel Xeon).", "all-electron r²SCAN single points without spin in PySCF, of the pair and its atoms (2 atoms): 238 s on 16 vCPUs (AMD EPYC)."]}